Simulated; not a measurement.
{"film": "amorphous In–Ga–Zn oxide (In:Ga:Zn = 1:3:6)", "defect": "two H in an oxygen vacancy", "method": "Plane-wave PAW DFT in VASP 6.6.1, with the potentials In_d, Ga_d_GW, Zn, O and H, at 450 eV, in a periodic amorphous cell of about 72 metal atoms, made self-consistent at the one k-point (¼, ¼, ¼). Each run begins with a rough one in PBEsol, which in a charged cell gives a BRMIX warning, as it starts from neutral atoms. Every run is a single point at a structure that r²SCAN relaxed in our DFT code, in a cell that a learned potential had quenched. A defect's structure is a minimum from a search about one site. It needn't be the lowest there, nor its charge the stable one. The cell has one defect for about 100 O, and a uniform background cancels any charge. Its O are matched to the perfect film's by the least movement, which also names any vacant site, and a distance from the defect is from the nearest of that site and its H. r²SCAN and LAK are meta-GGAs, and HSE06 is a screened hybrid. A quadrupole coupling, as NMR sees it, is C_Q = eQV_zz/h, where V_zz is the largest principal value in size of the electric field gradient at the nucleus, with the atoms at rest and no spin. η is that tensor's asymmetry, from 0 to 1, and near 1 the sign of C_Q means little. Q is 2.85783 for ²H, −25.58 for ¹⁷O, 772 for ¹¹⁵In, 107 for ⁷¹Ga and 122 for ⁶⁷Zn, in mb (Pyykkö, Mol. Phys. 116, 1328, 2018), the last good to 8%. The cores are frozen, so their polarisation is left out. The atoms described are any H, any hydroxyl's O, the nearest metal to any H on metal and, where electrons are trapped, the nearby metal or pair of metals whose spheres gain most s electrons in r²SCAN. Beside an H, those must also match the metals that hold the electrons in our DFT code. If that leaves no O or no metal, the most changed one is added, which is that within 4 Å whose 1s level the defect moves most, up or down. In, Ga and Zn count as bonded to O within 2.65, 2.35 and 2.5 Å, and to H within 2.45, 2.2 and 2.25, and H to O within 1.3.", "film's_making": "The film is modelled by 8 cubic, periodic and stoichiometric cells of 154 atoms, with no surface and no hydrogen of their own. A learned potential cooled each from a melt, at 10 K/ps from 1,900 to 700 K, at no pressure. r²SCAN relaxed the cells to zero pressure, though a cube keeps a shear stress of about 1 GPa, and aged them: it put a vacancy (neutral, and +2) or a proton at each O, or a hydride beside each metal atom, relaxed, undid that and relaxed again, and kept any form that was over 0.04 eV lower with no O–O or metal–metal bond. A wider search can still find lower ones. A sputtered or ALD film isn't made so, and its structure may differ.", "known_errors": "Against PySCF's r²SCAN with all electrons in 11 small molecules, the gradients at In, Ga and Zn were on average 10 to 12% too small with the usual potentials, and 2 to 4% with semicore ones, which free the next s and p shells. With either they were about 4% too small at O, and 3% too large at H. In four cells of amorphous InGaZnO₄, semicore potentials raised In's by 10%, Ga's by 9% and Zn's by 4%. No value here is corrected for that. In five defects' cells with the usual potentials, a cutoff of 600 eV or four k-points moved an element's in r²SCAN by under 1% on average. No larger cell was tried, and no second code has repeated a film.", "lab_check": "Against seven measured couplings of Zn, Ga and O in crystalline oxides and hydroxides, r²SCAN's median miss was 20%, which misses our bar of 15%, LAK's 20% and HSE06's 18%. r²SCAN's were 20 to 26% too small at three Ga, 43% at the one Zn, and up to 17% too large at three O. With semicore potentials, which we tried afterwards, its median miss was 18%. We found none at In or H, or in a film.", "series": "Quadrupole couplings: pairs of H in oxygen vacancies in amorphous In–Ga–Zn oxide (In:Ga:Zn = 1:3:6)", "cell": {"name": "cell 2, site 80", "atoms_with_no_defect": "In7 Ga21 Zn42 O84", "side_Å": 12.38, "film's_density_g/cm³": 5.44}, "charge": "0", "hydrogen_is": "two H on metals", "metals_about_the_vacant_site_in_the_perfect_film": "InGaZn2", "atoms_within_4_Å_of_the_defect_or_described_below,_by_their_numbers_in_this_cell,_xyz_in_Å": "the vacant site: -0.38 -0.18 0.35; H 153: 0.00 0.00 0.00; H 154: -1.65 -0.53 1.56; Ga 7: 1.21 -0.25 1.11; In 2: -3.17 -0.61 0.75; Zn 37: -0.78 -1.02 -1.24; Zn 56: -0.39 1.66 -1.40; O 149: -2.22 -0.61 3.96; Ga 25: -0.60 -1.40 3.63; Zn 45: -2.56 1.10 3.20; O 113: 0.61 -1.51 2.25; O 70: -3.28 1.59 1.44; O 134: 2.62 -0.64 -0.03; O 77: -1.84 0.54 -1.93; O 136: -2.29 -2.02 -0.76; O 86: 1.32 1.14 -2.22; O 88: -0.12 2.88 0.04; O 119: 1.82 1.22 2.01; O 101: 0.61 -1.95 -2.19; O 90: -4.02 -2.61 1.17; Zn 29: 2.94 1.07 -1.08; O 111: -0.87 -3.22 3.45; Zn 66: 1.72 2.87 0.96; Zn 62: -1.59 2.96 1.32; O 148: -1.16 2.58 3.26; Zn 40: 0.33 -3.53 1.80; Ga 12: -2.81 -3.72 0.14; In 3: 2.49 -2.41 -1.22; Zn 35: 1.34 -0.37 -3.46; O 94: -4.84 -0.48 -0.43; O 104: -1.06 -4.15 0.51; Zn 52: -3.47 -1.80 4.84", "about_this_form": ["The film doesn't go back once this defect is undone, so its changes include a lasting rearrangement."], "nuclei": [{"nucleus": "²H of atom 153", "is": "an H on metal", "neighbours_(and_how_many_O_each_metal_has)": "Ga at 1.66 Å (3 O), Zn at 1.78 Å (3 O), Zn at 2.20 Å (3 O); nearest O at 2.70 and 2.72 Å", "C_Q_MHz": {"r²SCAN": 0.069, "LAK": 0.071, "HSE06": 0.072}, "η": {"r²SCAN": 0.32, "LAK": 0.31, "HSE06": 0.33}}, {"nucleus": "²H of atom 154", "is": "an H on metal", "neighbours_(and_how_many_O_each_metal_has)": "In at 1.72 Å (4 O); nearest O at 2.47 and 2.56 Å", "C_Q_MHz": {"r²SCAN": 0.062, "LAK": 0.065, "HSE06": 0.063}, "η": {"r²SCAN": 0.04, "LAK": 0.05, "HSE06": 0.03}}, {"nucleus": "¹⁷O of atom 77", "is": "the most changed O within 4 Å", "neighbours_(and_how_many_O_each_metal_has)": "Zn at 1.91 Å (3 O), Zn at 2.00 Å (5 O), Zn at 2.01 Å (3 O), Zn at 2.14 Å (4 O)", "from_the_defect_Å": 2.72, "in_the_perfect_film": "Zn at 1.92 Å (4 O), Zn at 1.94 Å (5 O), In at 2.08 Å (5 O)", "moved_from_there_Å": 0.41, "in_the_perfect_film_in_r²SCAN": {"C_Q_MHz": 5.31, "η": 0.44}, "C_Q_MHz": {"r²SCAN": -2.96, "LAK": -2.79, "HSE06": -3.1}, "η": {"r²SCAN": 0.37, "LAK": 0.33, "HSE06": 0.39}}, {"nucleus": "⁷¹Ga of atom 7", "is": "the nearest metal to an H on metal", "neighbours": "O at 1.80, 1.83 and 1.85 Å; H at 1.66 Å; nearest metal Zn at 3.09 Å", "from_the_defect_Å": 1.66, "in_the_perfect_film": "O at 1.83, 1.85, 1.87 and 1.87 Å; nearest metal Zn at 2.97 Å", "moved_from_there_Å": 0.17, "in_the_perfect_film_in_r²SCAN": {"C_Q_MHz": 14.6, "η": 0.81}, "C_Q_MHz": {"r²SCAN": 17.1, "LAK": 17.1, "HSE06": 18.0}, "η": {"r²SCAN": 0.55, "LAK": 0.55, "HSE06": 0.55}}, {"nucleus": "¹¹⁵In of atom 2", "is": "the nearest metal to an H on metal", "neighbours": "O at 2.05, 2.21, 2.24 and 2.30 Å; H at 1.72 Å; nearest metal Zn at 3.02 Å", "from_the_defect_Å": 1.72, "in_the_perfect_film": "O at 2.08, 2.10, 2.11, 2.14 and 2.63 Å; nearest metal Zn at 3.01 Å", "moved_from_there_Å": 1.1, "in_the_perfect_film_in_r²SCAN": {"C_Q_MHz": 243, "η": 0.66}, "C_Q_MHz": {"r²SCAN": -566, "LAK": -560, "HSE06": -595}, "η": {"r²SCAN": 0.7, "LAK": 0.69, "HSE06": 0.7}}], "other_atoms_within_4_Å": {"columns": "the atom (and its neighbours), its distance from the defect in Å, C_Q in MHz in the perfect film in r²SCAN, the same here in r²SCAN, LAK and HSE06, and η here in r²SCAN", "rows": ["Zn 37 (3 O and 1 H, was 4 O) 1.78 24.0 25.4 25.6 25.7 0.46", "Zn 56 (3 O and 1 H, was 4 O) 2.20 16.8 44.9 45.9 45.6 0.33", "O 149 (GaZn2) 2.47 5.57 5.57 5.19 5.75 0.31", "Ga 25 (4 O) 2.48 22.7 -16.8 -17.0 -17.7 0.93", "Zn 45 (4 O) 2.49 18.1 -18.0 -18.2 -18.8 0.67", "O 113 (Ga2Zn, was Ga2Zn2) 2.53 -2.50 4.58 4.34 4.75 0.70", "O 70 (InZn3) 2.68 3.30 2.00 1.80 2.15 0.71", "O 134 (InGaZn2, was InGaZn) 2.70 4.16 3.76 3.58 3.92 0.37", "O 136 (InGaZn2) 2.82 -2.54 2.65 2.48 2.77 0.57", "O 86 (Zn4) 2.83 1.37 1.78 1.71 1.81 0.87", "O 88 (Zn4) 2.88 0.72 1.57 1.54 1.56 0.63", "O 119 (InGaZn) 2.97 4.06 4.21 3.89 4.42 0.74", "O 101 (InGaZn2) 3.00 -2.07 2.46 2.32 2.61 0.58", "O 90 (In3Ga, was In2Ga) 3.18 1.97 1.48 1.35 1.58 0.07", "Zn 29 (4 O) 3.31 17.0 18.3 18.7 18.5 0.17", "O 111 (Ga2Zn) 3.38 5.11 4.97 4.59 5.19 0.84", "Zn 66 (4 O) 3.49 -14.7 -15.9 -16.2 -16.5 0.68", "Zn 62 (5 O) 3.50 -14.8 13.5 13.8 13.7 0.83", "O 148 (InGaZn2) 3.59 2.68 3.14 2.97 3.28 0.56", "Zn 40 (5 O) 3.60 15.0 5.4 5.6 5.2 0.66", "Ga 12 (5 O) 3.67 17.5 -20.4 -20.5 -21.3 0.80", "In 3 (5 O, was 6 O) 3.67 169 252 249 267 0.46", "Zn 35 (5 O) 3.73 -8.7 -11.1 -11.4 -11.5 0.76", "O 94 (In2Zn2) 3.76 -1.92 2.28 2.18 2.36 0.85", "O 104 (GaZn2, was GaZn3) 3.81 3.43 5.86 5.52 6.00 0.46", "Zn 52 (4 O, was 5 O) 3.96 15.1 19.5 20.0 20.1 0.58"]}, "run_times": ["r²SCAN ground state, with core levels and field gradients, in VASP, 2 runs (154 to 155 atoms): 357 to 471 s each on 16 vCPUs (AMD EPYC, Intel Xeon).", "LAK ground state, with core levels and field gradients, in VASP (155 atoms): 591 s on 16 vCPUs (AMD EPYC).", "HSE06 ground state, with core levels and field gradients, in VASP (155 atoms): 2,790 s on 16 vCPUs (AMD EPYC)."]}